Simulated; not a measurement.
{"formula": "MgSn2O3", "space_group": "Pnma", "property": "point defect", "of": {"defect": "interstitial H"}, "method": {"name": "r²SCAN supercell at one k-point, searched from several starting structures in PBEsol, corrected for its size, and set against HSE06's band edges", "program": "VASP 6.6.1, with our DFT code for the band edges and the permittivity, and pydefect 0.10.1 for the correction", "known_error": "Hydrogen's levels were 0.07 eV from measured ones on average in eight semiconductors; formation energies were 0.5 eV off for Schottky and Frenkel pairs, nearly all in halides, and a like calculation of neutral oxygen vacancies was 0.8 eV off."}, "notes": ["Charges from +1 to −1 were calculated, in a supercell of 96 atoms whose images lie 9.6 Å apart. There, at one mean-value k-point, away from Γ, VASP relaxed twelve defect structures with PBEsol, and then, with r²SCAN, the best at each charge that the defect held. A relaxation stops, often at its first step in the second functional, once it is predicted to gain under 4 meV more in the first or 8 meV in the second, and that gain is counted. One that runs out of steps may have up to 50 meV left. The size correction (after Kumagai and Oba) uses a static permittivity of 12 to 20 by axis.", "H₂ is taken as no richer than at 1000 K and 1 bar, and all else is at 0 K. Steam and hydrogen's other gaseous compounds are counted only as solids at 0 K, so in a crystal that hydrogen reduces easily the true formation energy is higher.", "Only its likeliest places were calculated, so a lower one may have been missed. Only the nearest neighbours are listed, so longer bonds may be left out.", "The remaining notes are on the crystal's structure and ground state.", "The gap in r²SCAN is typically 20 to 30% too narrow, by our tests."], "values": {"host_band_gap_eV": 1.62, "stable_charges": [1, -1], "transition_levels": [{"charges": "+1/-1", "above_valence_band_eV": 1.01, "below_conduction_band_eV": 0.62}], "formation_energy_with_fermi_level_at_valence_band_top_eV": {"+1": 0.58, "-1": 2.6}, "formation_energy_with_fermi_level_in_mid_gap_eV": 1.39, "growth_for_these_energies": {"favours_the_defect": "most", "chemical_potentials_from_elements_at_0_K_eV": {"H": -0.71}, "in_equilibrium_with": ["H₂ gas at 1000 K and 1 bar"]}}, "structure": {"cell": {"a": 6.298, "b": 3.62, "c": 16.485}, "sites": [["Mg", "4c", 0.2205, 0.25, 0.1681], ["Sn", "4c", 0.2677, 0.25, 0.5037], ["Sn", "4c", 0.3571, 0.25, 0.8326], ["O", "4c", 0.0409, 0.25, 0.2675], ["O", "4c", 0.088, 0.25, 0.0513], ["O", "4c", 0.1771, 0.25, 0.6346]], "relaxed_in": "r²SCAN", "starting_structure": "a calculated one from the Open Quantum Materials Database"}, "ground_state": {"method": "r²SCAN", "program": "our DFT code", "energy_above_hull_meV_per_atom": 101, "magnetic_order": "none"}, "notes_on_the_results": {"notes": ["Aligned by the mean electrostatic potential, HSE06's valence-band top lies 0.23 eV below r²SCAN's, and its conduction-band bottom 0.12 eV above r²SCAN's, whose gap is 1.27 eV with the supercell's settings. These values leave out spin–orbit coupling, which hardly changes the ground state's gap. Unless it is said below, a deep level stays put while those edges move, so its depth changes by that edge's shift.", "The level (+1/−1) takes more than one electron at once (negative U), and there the charge 0 lies 0.31 eV higher with its electron self-trapped (and its self-interaction taken out).", "At a charge of +1, it has 1 O at 0.98 Å. At a charge of −1, it has 1 Sn at 1.81 Å and 2 Mg at 2.13 Å.", "The following capture's numbers are only for information, and aren't settled, since one of its two states is never stable. At a charge of 0 the defect can capture a hole from the valence-band top, which frees 1.32 eV. The atoms then move, by 3.0 amu^½ Å in mass-weighted distance, and give 0.48 eV to phonons, so the emission peaks at 0.84 eV. Of that relaxation, 0.12 eV is the correction for the cell's size, mostly for the ions' polarisation beyond it. The motion and its forces are only those within the cell. By the forces that set off that motion, the phonons' mean energy is 44 meV, and so the Huang–Rhys factor is 11. That makes the band 0.34 eV wide at half its height in the cold, and 0.41 eV at 300 K. The two states' parabolas cross 0.36 eV up, which is the classical barrier to capture without light. Any error in HSE06's gap passes into these energies. This capture is at the level (+1/0), 1.32 eV above the valence-band top and 0.31 eV below the conduction-band bottom. That isn't among the levels above, since the state at a charge of 0 misses being stable by 0.31 eV where it comes nearest. In that state the electron traps itself. 38% of its orbital is on one Sn, with 17% on another Sn nearby. The first Sn's 2 bonds to O, of 2.08 to 2.13 Å, lengthen by 0.06 Å. Farther out, one H at 3.42 Å moves most, by 0.56 Å outwards.", "With the Fermi level at the valence-band top, the formation energy is 1.90 eV at a charge of 0. By these runs that charge is never stable."]}, "run_times": {"this_property": ["Our DFT code, r²SCAN single point (24 atoms, 30 k-points): 14 s on 4 vCPUs (AMD EPYC).", "Our DFT code, HSE06 single point with band energies (24 atoms, 64 k-points, bands at 1 k-point): 2.7 min on 32 vCPUs (AMD EPYC).", "Our DFT code, r²SCAN single point with band energies (24 atoms, 64 k-points, bands at 4 k-points): 30 s on 4 vCPUs (AMD EPYC).", "Our DFT code, r²SCAN DFPT Γ-point phonons, permittivity and Born charges with their ground state (24 atoms, 48 k-points, 231-point k-mesh for the density and further k-points of its own for the field's response): 4.8 min on 16 vCPUs (AMD EPYC).", "pydefect, finite-size charge corrections, 18 runs: 2 to 8 s each on 4 vCPUs, summing to 60 s.", "Its runs, timed or not, include those on the perfect crystal, and any on an element, but not those behind its hull of competing phases."]}}